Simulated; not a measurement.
{"formula": "YbAs", "space_group": "Fm-3m", "property": "the elastic constants, and the bulk, shear and Young's moduli, in a hybrid", "method": {"name": "small strains in a hybrid, starting from the crystal as relaxed in r²SCAN0", "program": "dft", "run_in": "r²SCAN0", "in_general": "The crystal is strained slightly along each independent direction, in the hybrid that relaxed it and its own magnetic order. Each cell's atoms are relaxed on a coarse k-mesh, and r²SCAN's change of stress on a fine one corrects for that, except in a magnetic or correlated insulator, or where a strain nearly closes r²SCAN's gap. The moduli are Hill's means at 0 K. The DFT code relaxes the crystal and each strained cell's atoms, and gives the stresses. Our own scripts combine them and fit the constants."}, "caution": "Some of these results are doubtful; see the notes after them.", "structure": {"cell": {"a": 5.836}, "sites": [["Yb", "4a", 0, 0, 0], ["As", "4b", 0.5, 0.5, 0.5]], "relaxed_in": "r²SCAN0", "starting_structure": "a measured one from the Crystallography Open Database"}, "values": {"bulk_modulus_in_GPa": null, "shear_modulus_in_GPa": null, "Young's_modulus_in_GPa": null}, "notes_on_the_results": {"notes": ["There are no reliable elastic constants in r²SCAN0. A strained cell lies 51.7 meV per atom lower than it would if its stress were linear in the strain, so the stresses give no reliable elastic constants. That can happen where a strain lets an open shell's orbitals or spins settle into another state, or where the crystal is near an instability.", "A linear fit to the stresses all the same gives, in GPa, C₁₁ = 155, C₁₂ = 25.0, C₄₄ = 43.4 (atoms relaxed under strains of about 2%, averaged over magnetic domains). Hill's mean of those gives a bulk modulus of 68.5 GPa and a shear modulus of 51.1 GPa. These numbers may be far off, and don't count as results."]}, "run_times": {"this_calculation": ["r²SCAN relaxation in a fixed cell for the elastic constants, 5 runs (4 atoms, 4,212 k-points, spin-polarised, 1 step): 83 s to 20 min each on 16 vCPUs, summing to 30 min.", "r²SCAN relaxation in a fixed cell for the elastic constants, with its SCF unconverged (4 atoms, 4,212 k-points, spin-polarised): 18 min on 16 vCPUs (Intel Xeon).", "r²SCAN0 relaxation in a fixed cell for the elastic constants, 5 runs (4 atoms, 216 k-points, spin-polarised, 1 step): 2.4 to 8.6 min each on 16 vCPUs, summing to 28 min.", "r²SCAN single point for the elastic constants, 16 runs (4 atoms, spin-polarised): from 92 s (216 k-points) to 5.1 min (432 k-points) on 4 vCPUs, summing to 53 min.", "r²SCAN single point for the elastic constants, 10 runs (4 atoms, 4,212 k-points, spin-polarised): 73 s to 10 min each on 16 vCPUs, summing to 54 min.", "r²SCAN single point for the elastic constants, with its SCF unconverged (4 atoms, 4,212 k-points, spin-polarised): 6.3 min on 16 vCPUs (AMD EPYC).", "r²SCAN0 single point for the elastic constants, 2 runs (4 atoms, 432 k-points, spin-polarised): 8.8 to 12 min each on 16 vCPUs.", "r²SCAN0 single point for the elastic constants, with its SCF unconverged, 2 runs (4 atoms, 432 k-points, spin-polarised): 2.1 to 2.5 min each on 16 vCPUs.", "Together these used 47 vCPU-hours."]}}